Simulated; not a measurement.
{"formula": "Na4FeAl3O8", "space_group": "P1", "property": "relaxed structure and formation energy", "method": {"name": "r²SCAN+U (U = 2.5 eV on Fe)", "program": "dft", "known_error": "On oxides and halides with a U in our tests, it missed measured formation enthalpies by 0.03 eV per atom and volumes by 1% on average. Its competing phases and elements may have used any of our builds. Put on one zero, their energies agreed within 0.13 meV per atom in nine of ten, but about one magnetic run in fifty ended in another state."}, "notes": ["A learned potential took the relaxation's first steps, and DFT finished it. No distortion of lower symmetry was looked for, except any that an order of spins or orbitals brings, so the crystal may be unstable against one.", "The hull is built from a list of measured and predicted phases of these elements, in the same method. Most of those were relaxed by a learned potential and then loosely by DFT, which in a few left the potential's cell as it was.", "The energies of the metals with a U, and of O₂, F₂ and Cl₂, each have a shift that is fitted to measured formation enthalpies.", "A label such as Na1 counts that element's sites, in the structure's order.", "The formation energy is relative to bcc Na, Fe's fitted energy, fcc Al and O₂'s fitted energy.", "Our list of phases has no other structure of this formula, so none was compared.", "The relaxed crystal is itself among the listed phases, one from the Materials Project.", "In our tests on oxides, the gap in r²SCAN with a U missed measured ones by 0.5 eV on average, and was about as often too wide as too narrow.", "r²SCAN+U can choose the wrong magnetic order, or give one to a crystal that really has none."], "caution": "Some of these results are doubtful; see the notes after them.", "structure": {"cell": {"a": 5.24, "b": 5.463, "c": 7.051, "alpha": 90.03, "beta": 89.93, "gamma": 89.9}, "sites": [["Na", "1a", 0, 0, 0], ["Na", "1a", 0.0024, 0.4913, 0.2608], ["Na", "1a", 0.4939, 0.8528, 0.7612], ["Na", "1a", 0.4982, 0.3593, 0.512], ["Fe", "1a", 0.4816, 0.864, 0.257], ["Al", "1a", 0.4845, 0.3646, 1.0049], ["Al", "1a", 0.9796, 0.9923, 0.5136], ["Al", "1a", 0.9846, 0.4918, 0.7572], ["O", "1a", 0.0554, 0.3024, 0.5598], ["O", "1a", 0.0585, 0.8014, 0.7073], ["O", "1a", 0.1285, 0.8968, 0.3017], ["O", "1a", 0.1555, 0.3978, 0.9593], ["O", "1a", 0.5575, 0.0519, 0.0404], ["O", "1a", 0.5562, 0.5297, 0.2143], ["O", "1a", 0.6474, 0.9696, 0.4767], ["O", "1a", 0.6558, 0.4687, 0.8066]], "relaxed_in": "r²SCAN+U (U = 2.5 eV on Fe)", "before_relaxation": {"source": "a calculated one from the Materials Project", "space_group": "P1", "cell": {"a": 5.331, "b": 5.541, "c": 7.115, "alpha": 90.02, "beta": 90, "gamma": 90.02}, "sites": [["Na", "1a", 0, 0, 0], ["Na", "1a", 0.0007, 0.4951, 0.2555], ["Na", "1a", 0.4987, 0.8531, 0.7558], ["Na", "1a", 0.4999, 0.3551, 0.5037], ["Fe", "1a", 0.4866, 0.8651, 0.2525], ["Al", "1a", 0.487, 0.3656, 0.9982], ["Al", "1a", 0.9848, 0.9899, 0.5107], ["Al", "1a", 0.9869, 0.4892, 0.7529], ["O", "1a", 0.0585, 0.2996, 0.5566], ["O", "1a", 0.0599, 0.7984, 0.7049], ["O", "1a", 0.1375, 0.8955, 0.3008], ["O", "1a", 0.1594, 0.3963, 0.9546], ["O", "1a", 0.5609, 0.0557, 0.0371], ["O", "1a", 0.5608, 0.5338, 0.2051], ["O", "1a", 0.6562, 0.9669, 0.4712], ["O", "1a", 0.6595, 0.466, 0.7993]]}}, "values": {"formation_energy_eV_per_atom": -2.6, "energy_above_hull_meV_per_atom": 15, "band_gap_eV": 3.69, "gap_is_direct": false, "least_direct_gap_eV": 4.08, "density_g_per_cm3": 2.93, "volume_Å3_per_atom": 12.62, "magnetic_order": "ferromagnetic", "kind_of_order_is_decided_in_this_method": false, "net_moment_μB_per_formula_unit": 5.0, "dimensions_of_bonding": 3, "is_polar": true, "nearest_neighbours_Å": {"Al–O": 1.76, "Fe–O": 1.87, "Na–O": 2.25}, "neighbours": {"Na1, Na2 and Na4": "5 O (4 at 2.28 to 2.37 and 1 at 2.93 to 2.96 Å) [more O from 3.33 Å]", "Na3": "5 O (4 at 2.25 to 2.33 and 1 at 3.00 Å) [1 more O at 3.36 Å]", "Fe": "4 O (1 at 1.87, 1 at 1.88 and 2 at 1.89 Å) [FeO₄ tetrahedron, angles 107 to 114°]", "Al1, Al2 and Al3": "4 O at 1.76 to 1.77 Å [AlO₄ tetrahedron, angles 107 to 113°]", "O1 and O2": "2 Al at 1.77 Å (131 to 132° apart) and 3 Na (2 at 2.33 to 2.37 and 1 at 2.96 to 3.00 Å)", "O3 and O7": "1 Al at 1.76 Å, 1 Fe at 1.87 to 1.89 Å (Al–O–Fe 127°) and 2 Na at 2.25 to 2.33 Å", "O4 and O8": "2 Al at 1.76 Å (133° apart) and 2 Na at 2.29 to 2.34 Å", "O5 and O6": "1 Al at 1.77 Å, 1 Fe at 1.88 to 1.89 Å (Al–O–Fe 125 to 127°) and 3 Na (2 at 2.27 to 2.37 and 1 at 2.93 to 2.95 Å)"}, "shortest_distances_of_other_pairs_Å": {"Na–Al": 3.17, "Na–Na": 3.19, "Na–Fe": 3.2, "Al–Al": 3.22, "Fe–Al": 3.25}, "lowest_mixture_of_other_formulas": [{"formula": "NaAlO2", "space_group": "Pna2_1", "share_of_atoms": 0.75, "formation_energy_eV_per_atom": -2.888, "structure_is_from": "the Materials Project"}, {"formula": "NaFeO2", "space_group": "R-3m", "share_of_atoms": 0.25, "formation_energy_eV_per_atom": -1.797, "structure_is_from": "the Materials Project"}], "energy_above_that_mixture_meV_per_atom": 15}, "notes_on_the_results": {"notes": ["Another state ties with parallel spins, which are shown by convention.", "The lowest orders that were compared lie within 1 meV per magnetic atom of each other, so in this method the crystal would order only below about 10 K, if at all, unless other pairs of spins couple more strongly.", "Through their 5 O, Na1 and Na2 each share edges with 2 Na, 1 Fe and 1 Al, and corners with 4 Na (Na–O–Na 88 to 163°), 1 Fe and 5 Al. Through their 5 O, Na3 and Na4 each share edges with 2 Na and 2 Al, and corners with 4 Na (Na–O–Na 89 to 160°), 2 Fe and 4 Al. Through its 4 O, Fe shares edges with 2 Na, and corners with 6 Na and 4 Al. Through their 4 O, Al1 and Al2 each share edges with 2 Na, and corners with 6 Na, 2 Fe and 2 Al (Al–O–Al 131 to 133°). Through its 4 O, Al3 shares edges with 2 Na, and corners with 6 Na and 4 Al (Al–O–Al 131 to 133°).", "The magnetic order is undecided, since the lowest states are too close to rank with confidence.", "Occupations of the d shells' natural orbitals, out of 1 for each spin, with U = 2.5 eV on Fe: Fe, majority 1.00 × 2, 0.99 × 3 and minority 0.22, 0.21, 0.20, 0.13, 0.10.", "The band gap runs from the top of the valence bands at a point near k = (0.42, −0.44, 0.27) in the majority spin to the bottom of the conduction bands at the zone-boundary point k = (0.5, 0.5, 0) in the other. At their nearest, the two edges' k-points lie 0.26 Å⁻¹ apart. The least direct gap within one spin lies at Γ. Here k is in the reciprocal axes of the conventional cell."]}, "run_times": {"relaxation_and_ground_state": ["The learned potential PET-OMat, first guess at the structure, which DFT may not use (16 atoms): 7 s on 4 vCPUs (AMD EPYC).", "r²SCAN+U single point, 11 runs (spin-polarised): from 5 s (32 atoms, 18 k-points, light settings) to 88 s (32 atoms, 100 k-points) on 16 vCPUs, summing to 4.2 min.", "r²SCAN+U single point, 8 runs (16 atoms): from 21 s (36 k-points, spin-polarised, light settings) to 48 s (48 k-points, spin-polarised) on 4 vCPUs (Intel Xeon), summing to 3.7 min.", "r²SCAN+U relaxation (16 atoms, 48 k-points, spin-polarised, 5 steps): 24 s on 16 vCPUs (Intel Xeon).", "r²SCAN+U single point with band energies, 3 runs (16 atoms, 200 k-points, spin-polarised): from 15 s (bands at 15 k-points) to 1.8 min (bands at 157 k-points) on 16 vCPUs, summing to 2.9 min.", "Together these used 2.2 vCPU-hours."]}}